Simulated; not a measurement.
{"formula": "Rb5I3Br2", "space_group": "C2/m", "property": "spin–orbit splittings at the band edges", "method": {"name": "r²SCAN with spin–orbit coupling", "program": "dft", "known_error": "In our tests on 11 semiconductors with no atom heavier than tellurium, r²SCAN's split-off energies were typically 5% under the measured ones (in Carrier and Wei, arXiv:cond-mat/0403409), while its gaps are usually too narrow, and its spin splittings have had only one test against measurement (Sakano et al., arXiv:1205.3005)."}, "notes": ["The bands, and so the gap, were made self-consistent with spin–orbit coupling, with no atom moved.", "The crystal has an inversion, which with time reversal keeps every level twofold, so no band's spins are split.", "The remaining notes are on the crystal's structure and ground state.", "The gap of a halide in r²SCAN+rVV10 is typically 25 to 35% too narrow, by our tests.", "With spin–orbit coupling a gap in r²SCAN+rVV10 is usually too narrow, so it needn't be nearer the real one than the gap without."], "values": {"r²SCAN_gap_without_the_coupling_eV": 4.45, "r²SCAN_gap_with_the_coupling_eV": 4.16, "valence_top_at": "Γ", "conduction_bottom_at": "Γ", "valence_spin_splitting_meV": 0, "valence_spin_splitting_coefficient_α_eV_Å": 0, "conduction_spin_splitting_meV": 0, "conduction_spin_splitting_coefficient_α_eV_Å": 0}, "structure": {"cell": {"a": 16.667, "b": 5.039, "c": 12.332, "beta": 119.51}, "sites": [["Rb", "2a", 0, 0, 0], ["Rb", "4i", 0.1955, 0, 0.8162], ["Rb", "4i", 0.4039, 0, 0.6118], ["I", "2c", 0, 0, 0.5], ["I", "4i", 0.2071, 0, 0.2971], ["Br", "4i", 0.4022, 0, 0.0944]], "relaxed_in": "r²SCAN+rVV10", "starting_structure": "a calculated one from the Alexandria database"}, "ground_state": {"method": "r²SCAN+rVV10", "program": "dft", "energy_above_hull_meV_per_atom": 7, "magnetic_order": "none"}, "notes_on_the_results": {"notes": ["Without the coupling, neither edge is a threefold level that lies clear of the other bands, so no split-off energy is given."]}, "run_times": {"this_property": ["r²SCAN single point, 2 runs (10 atoms): 11 s (24 k-points) and 21 s (108 k-points) on 4 vCPUs (Intel Xeon).", "r²SCAN single point with band energies (10 atoms, 24 k-points, bands at 64 k-points): 6 s on 16 vCPUs (AMD EPYC).", "r²SCAN single point with band energies (10 atoms, 24 k-points, bands at 5 k-points): 13 s on 4 vCPUs (Intel Xeon).", "r²SCAN+SOC single point with band energies (10 atoms, 24 k-points, with a search for the band edges over many further k-points): 13 s on 16 vCPUs (Intel Xeon).", "Together these used 8.1 vCPU-minutes."]}}